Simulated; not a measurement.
{"formula": "MgNbZn2", "space_group": "P4/mmm", "property": "relaxed structure and formation energy", "method": {"name": "r²SCAN", "program": "dft", "known_error": "On alloys and other crystals with few anions or none in our tests, it missed measured formation enthalpies by 0.05 eV per atom and volumes by 1.5% on average. Its competing phases and elements may have used any of our builds. Put on one zero, their energies agreed within 0.13 meV per atom in nine of ten, but about one magnetic run in fifty ended in another state."}, "notes": ["A learned potential took the relaxation's first steps, and DFT finished it. No distortion of lower symmetry was looked for, except any that an order of spins or orbitals brings, so the crystal may be unstable against one.", "The hull is built from a list of measured and predicted phases of these elements, in the same method. Most of those were relaxed by a learned potential and then loosely by DFT, which in a few left the potential's cell as it was.", "In our tests the cohesive energies of 22 transition metals missed by 0.4 eV per atom on average, and a compound carries its elements' errors in proportion.", "The states at the Fermi level are averaged over about 0.1 eV.", "The formation energy is relative to hcp Mg, bcc Nb and hcp Zn.", "Our list of phases has no other structure of this formula, so none was compared."], "values": {"formation_energy_eV_per_atom": -0.095, "energy_above_hull_meV_per_atom": 79, "cohesive_energy_eV_per_atom": 2.87, "band_gap_eV": 0.0, "states_at_fermi_level_per_eV_per_atom": 0.27, "unenhanced_sommerfeld_coefficient_mJ_per_K2_per_mol_of_atoms": 0.64, "density_g_per_cm3": 6.34, "volume_Å3_per_atom": 16.23, "magnetic_order": "none", "dimensions_of_bonding": 3, "is_polar": false, "nearest_neighbours_Å": {"Mg–Zn": 2.79, "Nb–Zn": 2.8}, "neighbours": {"Mg": "8 Zn at 2.79 Å and 4 Mg at 2.95 Å [cuboctahedron]", "Nb": "8 Zn at 2.80 Å and 4 Nb at 2.95 Å [cuboctahedron]", "Zn": "4 Mg at 2.79 Å, 4 Nb at 2.80 Å and 4 Zn at 2.95 Å [cuboctahedron]"}, "shortest_distances_of_other_pairs_Å": {"Mg–Nb": 3.73}, "lowest_mixture_of_other_formulas": [{"formula": "NbZn2", "space_group": "P6_3/mmc", "share_of_atoms": 0.75, "formation_energy_eV_per_atom": -0.232, "structure_is_from": "the Materials Project"}, {"formula": "Mg", "share_of_atoms": 0.25}], "energy_above_that_mixture_meV_per_atom": 79}, "structure": {"cell": {"a": 2.948, "c": 7.469}, "sites": [["Mg", "1a", 0, 0, 0], ["Nb", "1b", 0, 0, 0.5], ["Zn", "2h", 0.5, 0.5, 0.249]], "relaxed_in": "r²SCAN", "before_relaxation": {"source": "a calculated one from the Alexandria database", "space_group": "P4/mmm", "cell": {"a": 2.972, "c": 7.573}, "sites": [["Mg", "1a", 0, 0, 0], ["Nb", "1b", 0, 0, 0.5], ["Zn", "2h", 0.5, 0.5, 0.251]]}}, "notes_on_the_results": {"notes": ["No lower state came from starting with parallel or opposed spins."]}, "run_times": {"relaxation_and_ground_state": ["The learned potential PET-MAD, first guess at the structure, which DFT may not use (4 atoms): 9 s on 4 vCPUs (AMD EPYC).", "r²SCAN single point, 10 runs: from 5 s (4 atoms, 486 k-points, light settings) to 19 s (8 atoms, 288 k-points, spin-polarised, light settings) on 4 vCPUs (Intel Xeon), summing to 1.7 min.", "r²SCAN relaxation (4 atoms, 588 k-points, 4 steps): 10 s on 4 vCPUs (Intel Xeon).", "r²SCAN relaxation (4 atoms, 3,072 k-points, 5 steps): 8 s on 16 vCPUs (AMD EPYC).", "r²SCAN single point with band energies (4 atoms, 726 k-points, bands at 286 k-points): 15 s on 4 vCPUs (Intel Xeon).", "Together these used 11 vCPU-minutes."]}}